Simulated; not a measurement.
{"formula": "MgHgS2", "space_group": "P3m1", "property": "refractive index and optical absorption", "method": {"name": "r²SCAN by independent particles, moved to HSE06's gap, without excitons, local fields, phonons or spin–orbit coupling", "program": "dft", "known_error": "In our tests on 54 crystals with direct gaps over 1.2 eV, it missed the refractive index measured below the gap by 3% on average, while Abbe numbers were about a quarter too high, and absorption near the edge was often only half the measured."}, "notes": ["If p, d or f levels of Hg form a band edge, spin–orbit coupling mixes them, which can shrink the spread between polarisations.", "The onsets share the error of HSE06's gap. In our tests on 150 semiconductors to which it gave 1 to 4 eV, HSE06 missed the measured gap by 0.3 eV on average, and was up to about 1 eV too narrow in ionic ones.", "The remaining notes are on the crystal's structure and ground state.", "The gap in r²SCAN is typically 20 to 30% too narrow, by our tests."], "caution": "Some of these results are doubtful; see the notes after them.", "structure": {"cell": {"a": 3.884, "c": 6.627}, "sites": [["Mg", "1a", 0, 0, 0], ["Hg", "1b", "1/3", "2/3", 0.4736], ["S", "1b", "1/3", "2/3", 0.837], ["S", "1c", "2/3", "1/3", 0.257]], "relaxed_in": "r²SCAN", "starting_structure": "a calculated one from the Alexandria database"}, "values": {"refractive_index_at_long_wavelengths": 2.58, "electronic_permittivity": 6.67, "refractive_index_at_589_nm": 2.92, "refractive_index_at_589_nm_by_polarisation": {"across c": 2.72, "along c": 3.28}, "birefringence_at_long_wavelengths": 0.311, "birefringence_at_589_nm": 0.566, "abbe_number": null, "onset_of_direct_absorption_at_1_per_μm_eV": 1.8, "onset_above_band_gap_eV": 0.05, "onset_of_direct_absorption_at_10_per_μm_eV": 3.04, "direct_absorption_at_589_nm_per_μm": 3.9, "efficiency_of_an_ideal_solar_cell_0.5_μm_thick_by_direct_absorption_percent": 25.6}, "ground_state": {"method": "r²SCAN", "program": "dft", "energy_above_hull_meV_per_atom": 89, "magnetic_order": "none"}, "notes_on_the_results": {"notes": ["Every transition is moved up by 0.49 eV, which makes the least direct gap 1.76 eV, as in HSE06. That is also its band gap.", "The transition across r²SCAN's least direct gap, at Γ, is allowed: its Kane energy 2|p|²/m is 4.23 eV, as a mean over polarisations (6.3 across c and 0.00 along c). That is summed over the 2 transitions within about 0.03 eV of the lowest.", "Some polarisation reaches 1 per μm at 1.78 eV, and at 2.03 eV all of them do, a spread of 0.25 eV. By axis, it is first reached at 1.78 eV across c and 2.03 eV along c.", "Up to 9 eV, the mean ε₂, smoothed by 0.1 eV, has peaks of 10 at 4.0 eV, 7.9 at 6.2 eV, 6.9 at 7.2 eV and 8.9 at 8.1 eV.", "Light of 589 nm lies above the direct gap, so the index there is the real part of a complex one, which we haven't tested and which can change fast with the wavelength. The mean index rises by 0.0388 from 656 to 486 nm, for an Abbe number of 49.5, which doesn't count, since the crystal absorbs at or near those wavelengths.", "Sunlight (AM1.5G) offers 20.9 mA/cm² above the band gap of 1.76 eV, of which a film 500 nm thick on a mirror, with no reflection at its front, absorbs 19.1. With only the radiative loss of a perfect absorber with that gap, a film's efficiency would be 25.6%.", "The remaining notes are on the crystal's structure and ground state.", "Another structure of this formula, one from Alexandria in space group Pna2_1, lies 54 meV per atom below the crystal."]}, "run_times": {"this_property": ["HSE06 single point with band energies (4 atoms, 196 k-points, bands at 1 k-point): 15 s on 16 vCPUs (Intel Xeon).", "r²SCAN single point with independent-particle optics (4 atoms, 243 k-points, 39 bands, k·p interpolation between the k-points): 14 s on 4 vCPUs (Intel Xeon).", "r²SCAN single point with independent-particle optics (4 atoms, 243 k-points, 1 k-point for the optics, 7 empty bands): 6 s on 4 vCPUs (Intel Xeon).", "Together these used 5.3 vCPU-minutes."]}}